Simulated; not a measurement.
{"formula": "LaTiO3", "space_group": "Pm-3m", "property": "surface energy and work function", "of": {"face": "(3 1 0)", "termination": "half a plane of O, with LaTiO at 0.62 Å beneath it as cut"}, "method": {"name": "r²SCAN on a slab", "program": "dft", "known_error": "In our r²SCAN tests, work functions were 0.2 eV too low on average and up to 0.7 (37 faces of 16 crystals), and five elements' mean surface energies within 21% of measurement; compounds' are untested."}, "notes": ["The surface stress is rough: in our test on one face of a metal, it went from 0.8 to 1.9 N/m with the mesh and the thickness.", "The cut leaves half of one plane on each side, and a face that ends in a whole plane can have very different values.", "The cut breaks 28.6 La–O (2.78 Å) and 8.2 Ti–O (1.97 Å) bonds per nm², for the two new faces together.", "The slab's atoms weren't shaken in DFT, so any distortion that orders the orbitals at the face may have been missed. In our tests with a U on six faces whose ions have a choice of orbitals, shaking lowered two surface energies, by 12 and 23%.", "The slab is bare and stoichiometric. A learned potential (PET-OMat) chose its cut and starting positions, from which r²SCAN relaxed it, with its middle held. A reconstruction may have been missed, and no other thickness was tried.", "The remaining notes are on the crystal's structure and ground state.", "A real form can lie above another if it is made at high pressure or temperature. DFT can also misrank two forms, as r²SCAN puts rutile above anatase, and hcp Co above bcc."], "caution": "Some of these results are doubtful; see the notes after them.", "values": {"surface_energy_J_per_m2": null, "work_function_eV": 2.37, "tensile_surface_stress_averaged_over_directions_N_per_m": 1.4, "outer_atoms_move_out_from_slab_middle_A": {"O": {"least": -0.58, "greatest": -0.21}}}, "structure": {"cell": {"a": 3.933}, "sites": [["La", "1a", 0, 0, 0], ["Ti", "1b", 0.5, 0.5, 0.5], ["O", "3c", 0, 0.5, 0.5]], "relaxed_in": "r²SCAN", "starting_structure": "a calculated one from the Materials Project", "slab": {"atoms": 90, "thickness_A": 11.2, "surface_cell": {"a": 7.87, "b": 12.44, "gamma": 90.0}}}, "ground_state": {"method": "r²SCAN", "program": "dft", "energy_above_hull_meV_per_atom": 42, "magnetic_order": "none"}, "notes_on_the_results": {"notes": ["Relaxed in a learned potential, the crystal would itself distort in this face's cell. That may have lowered the surface energy by up to 0.23 J/m², so it isn't given as a value. The slab's free planes may have distorted too, so its other values are less sure.", "In r²SCAN+U (U = 1.4 eV on Ti) the crystal is a metal. Here it's relaxed and cut without the U, which our slabs keep only for closed shells, or for magnets with a clear gap. The slab's d or f electrons may still have settled in other orbitals than the crystal's, which isn't checked directly.", "Another cut of this face gives 1.36 J/m², as the mean of its two sides.", "Another cut of this face gives 1.34 J/m², as the mean of its two sides.", "The remaining notes are on the crystal's structure and ground state.", "The crystal lies 42 meV per atom above another structure of this formula, a measured one (COD 1532652) in space group Pnma."]}, "run_times": {"this_property": ["The learned potential PET-OMat, first guess at the structure, which DFT may not use (5 atoms): 9 s on 4 vCPUs (Intel Xeon).", "The learned potential PET-OMat, screening and relaxations of candidate slabs, 4 runs (at most 112 atoms): from 70 s (1 face) to 4.2 min (7 faces) on 16 vCPUs, summing to 8.9 min.", "r²SCAN relaxation in a fixed cell, 7 runs (cell with vacuum): from 94 s (30 atoms, 50 k-points, 9 steps) to 3.2 min (35 atoms, 42 k-points, 14 steps) on 16 vCPUs (AMD EPYC), summing to 15 min.", "r²SCAN single point, 9 runs: from 46 s (10 atoms, 1,855 k-points) to 2.0 min (90 atoms, 35 k-points, cell with vacuum) on 16 vCPUs (AMD EPYC), summing to 12 min.", "r²SCAN single point, 3 runs (5 atoms): from 31 s (3,710 k-points) to 45 s (3,280 k-points) on 4 vCPUs (AMD EPYC), summing to 1.9 min.", "Together these used 9.8 vCPU-hours.", "These runs were for 7 cuts of its faces together."]}}